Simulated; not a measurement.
{"material": "amorphous Sc₀.₇Be₀.₃O₀.₈₂N₀.₃₅ on GaN", "family": "amorphous insulators on GaN and silicon carbide", "design": {"channel": "GaN", "host": "Sc", "guest": "Be", "share": 0.3, "nitrogen": 0.3}, "what": "one periodic stack of amorphous Sc₀.₇Be₀.₃O₀.₈₂N₀.₃₅ and GaN(0001), with two interfaces", "formula": "Be18Ga120Sc41H18N143O54", "method": "Quenched from the melt with the learned potential PET-MAD, and partly relaxed in r²SCAN with the channel's inner planes held. The barriers use this stack's line-up, HSE06 edges for the channel, and dielectric-dependent PBE0 edges for the vibrating glass. The channel is two mirrored halves, whose backs are capped with hydrogen and face each other across a gap.", "check_against_measurements": {"summary": "Barriers for holes were compared with 18 photoemission values from three groups, mostly of simple oxides on GaN. A change of insulator within one group's values was 0.63 eV off, against 1.03 eV for predicting no change, but among the metal oxides alone it was hardly better than predicting no change. Barriers for electrons failed the same check (1.6 eV off, no better than no change), and oxynitrides, the interface's own dipole and the other properties are unchecked.", "properties": {"barrier for holes": {"bar": "missed, with an error in a change of 0.63 eV, where 0.5 was allowed and predicting no change gives 1.03", "least_change_taken_as_resolved": "0.65 eV"}}, "failed": {"barrier for electrons": "an error in a change of 1.63 eV, against a bar of 0.50 and 1.60 for predicting no change"}}, "known_limit": "Against 12 measured cases on GaN and SiC, ten of this method's conduction edges were within about 0.8 eV, as often high as low. MgO's was about 3 eV too low, and that of an oxide of Al and Ti 1.5 eV too high. So a change in the barrier for electrons between insulators was no better than predicting none.", "caveats": ["By our own rule, a cell is partly crystallised if its cations' strongest Bragg peak is over half a perfect crystal's. Glassy ones have 0.15 to 0.4 of it, and some lie between.", "The hybrid's gaps of these glasses can miss those of real films by about 2 eV either way. Silica's is 9.9 eV against a measured 8.9 (Afanas'ev and Stesmans, 2000), and MgO's barriers on GaN are 2.3 eV for holes and 0.1 for electrons, against a measured 1.2 and 2.8 (Supardan and colleagues, 2019)."], "quench_ps": 13.8, "partly_crystallised": false, "strongest_bragg_peak_of_the_cations": 0.2, "barriers_ev": {"electrons": 1.216, "holes": -0.001}, "r2scan_gap_at_one_k_point_ev": 2.096, "largest_force_left_ev_angstrom": 0.069, "structure_from_learned_potential": {"lattice_angstrom": [[9.567, 5.524, 0.0], [-9.567, 5.524, 0.0], [0.0, 0.0, 46.022]], "sites_fractional": [["Ga", 0.996, 0.5041, 0.611], ["Ga", 0.1698, 0.8433, 0.6144], ["Ga", 0.9871, 0.9958, 0.6127], ["Ga", 0.1628, 0.3318, 0.6024], ["Ga", 0.3258, 0.6643, 0.6109], ["Ga", 0.3311, 0.1653, 0.6094], ["Ga", 0.4975, 0.4961, 0.6068], ["Ga", 0.6552, 0.8204, 0.6104], ["Ga", 0.4967, 0.9953, 0.6102], ["Ga", 0.6622, 0.3292, 0.61], ["Ga", 0.836, 0.6703, 0.608], ["Ga", 0.8218, 0.1572, 0.608], ["N", 0.1629, 0.6711, 0.5971], ["N", 0.3332, 0.0005, 0.5962], ["N", 0.159, 0.1616, 0.597], ["N", 0.3295, 0.4999, 0.5953], ["N", 0.4937, 0.8277, 0.596], ["N", 0.4957, 0.3286, 0.5941], ["N", 0.6654, 0.6618, 0.5941], ["N", 0.8229, 0.9916, 0.5951], ["N", 0.66, 0.1632, 0.595], ["N", 0.8291, 0.4985, 0.5958], ["N", 0.0037, 0.8389, 0.5965], ["N", 0.994, 0.3323, 0.5971], ["Ga", 0.1663, 0.6685, 0.5544], ["Ga", 0.3331, 0.9991, 0.5538], ["Ga", 0.1655, 0.1635, 0.553], ["Ga", 0.3346, 0.5022, 0.5522], ["Ga", 0.5, 0.8331, 0.5536], ["Ga", 0.5, 0.3323, 0.5527], ["Ga", 0.6675, 0.667, 0.5525], ["Ga", 0.8321, 0.998, 0.5534], ["Ga", 0.6648, 0.1659, 0.553], ["Ga", 0.8324, 0.4998, 0.5534], ["Ga", 0.0018, 0.8346, 0.554], ["Ga", 0.9973, 0.3337, 0.5528], ["N", 0.0, 0.5, 0.5393], ["N", 0.1667, 0.8333, 0.5393], ["N", 0.0, 0.0, 0.5393], ["N", 0.1667, 0.3333, 0.5393], ["N", 0.3333, 0.6667, 0.5393], ["N", 0.3333, 0.1667, 0.5393], ["N", 0.5, 0.5, 0.5393], ["N", 0.6667, 0.8333, 0.5393], ["N", 0.5, 0.0, 0.5393], ["N", 0.6667, 0.3333, 0.5393], ["N", 0.8333, 0.6667, 0.5393], ["N", 0.8333, 0.1667, 0.5393], ["Ga", 0.0, 0.5, 0.4968], ["Ga", 0.1667, 0.8333, 0.4968], ["Ga", 0.0, 0.0, 0.4968], ["Ga", 0.1667, 0.3333, 0.4968], ["Ga", 0.3333, 0.6667, 0.4968], ["Ga", 0.3333, 0.1667, 0.4968], ["Ga", 0.5, 0.5, 0.4968], ["Ga", 0.6667, 0.8333, 0.4968], ["Ga", 0.5, 0.0, 0.4968], ["Ga", 0.6667, 0.3333, 0.4968], ["Ga", 0.8333, 0.6667, 0.4968], ["Ga", 0.8333, 0.1667, 0.4968], ["N", 0.1667, 0.6667, 0.4829], ["N", 0.3333, 1.0, 0.4829], ["N", 0.1667, 0.1667, 0.4829], ["N", 0.3333, 0.5, 0.4829], ["N", 0.5, 0.8333, 0.4829], ["N", 0.5, 0.3333, 0.4829], ["N", 0.6667, 0.6667, 0.4829], ["N", 0.8333, 1.0, 0.4829], ["N", 0.6667, 0.1667, 0.4829], ["N", 0.8333, 0.5, 0.4829], ["N", 0.0, 0.8333, 0.4829], ["N", 1.0, 0.3333, 0.4829], ["Ga", 0.1667, 0.6667, 0.4404], ["Ga", 0.3333, 1.0, 0.4404], ["Ga", 0.1667, 0.1667, 0.4404], ["Ga", 0.3333, 0.5, 0.4404], ["Ga", 0.5, 0.8333, 0.4404], ["Ga", 0.5, 0.3333, 0.4404], ["Ga", 0.6667, 0.6667, 0.4404], ["Ga", 0.8333, 1.0, 0.4404], ["Ga", 0.6667, 0.1667, 0.4404], ["Ga", 0.8333, 0.5, 0.4404], ["Ga", 0.0, 0.8333, 0.4404], ["Ga", 1.0, 0.3333, 0.4404], ["N", 0.0, 0.5, 0.4264], ["N", 0.1667, 0.8333, 0.4264], ["N", 0.0, 0.0, 0.4264], ["N", 0.1667, 0.3333, 0.4264], ["N", 0.3333, 0.6667, 0.4264], ["N", 0.3333, 0.1667, 0.4264], ["N", 0.5, 0.5, 0.4264], ["N", 0.6667, 0.8333, 0.4264], ["N", 0.5, 0.0, 0.4264], ["N", 0.6667, 0.3333, 0.4264], ["N", 0.8333, 0.6667, 0.4264], ["N", 0.8333, 0.1667, 0.4264], ["Ga", 0.0, 0.5, 0.3839], ["Ga", 0.1667, 0.8333, 0.3839], ["Ga", 0.0, 0.0, 0.3839], ["Ga", 0.1667, 0.3333, 0.3839], ["Ga", 0.3333, 0.6667, 0.3839], ["Ga", 0.3333, 0.1667, 0.3839], ["Ga", 0.5, 0.5, 0.3839], ["Ga", 0.6667, 0.8333, 0.3839], ["Ga", 0.5, 0.0, 0.3839], ["Ga", 0.6667, 0.3333, 0.3839], ["Ga", 0.8333, 0.6667, 0.3839], ["Ga", 0.8333, 0.1667, 0.3839], ["N", 0.1667, 0.6667, 0.37], ["N", 0.3333, 1.0, 0.37], ["N", 0.1667, 0.1667, 0.37], ["N", 0.3333, 0.5, 0.37], ["N", 0.5, 0.8333, 0.37], ["N", 0.5, 0.3333, 0.37], ["N", 0.6667, 0.6667, 0.37], ["N", 0.8333, 1.0, 0.37], ["N", 0.6667, 0.1667, 0.37], ["N", 0.8333, 0.5, 0.37], ["N", 0.0, 0.8333, 0.37], ["N", 1.0, 0.3333, 0.37], ["H", 0.3333, 1.0, 0.3479], ["H", 0.1667, 0.1667, 0.3479], ["H", 0.3333, 0.5, 0.3479], ["H", 0.5, 0.8333, 0.3479], ["H", 0.6667, 0.6667, 0.3479], ["H", 0.6667, 0.1667, 0.3479], ["H", 0.8333, 0.5, 0.3479], ["H", 0.0, 0.8333, 0.3479], ["H", 1.0, 0.3333, 0.3479], ["Ga", 0.0037, 0.5034, 0.9984], ["Ga", 0.1688, 0.8393, 0.0041], ["Ga", 0.0068, 0.0049, 0.9999], ["Ga", 0.1742, 0.3372, 0.9979], ["Ga", 0.3418, 0.6665, 0.0015], ["Ga", 0.3407, 0.172, 0.9966], ["Ga", 0.5068, 0.5026, 0.9997], ["Ga", 0.6703, 0.8356, 0.0031], ["Ga", 0.5057, 0.0012, 0.0022], ["Ga", 0.6719, 0.3377, 0.9971], ["Ga", 0.8394, 0.6716, 0.9989], ["Ga", 0.8384, 0.1751, 0.001], ["N", 0.1722, 0.6689, 0.0133], ["N", 0.3393, 0.0075, 0.0142], ["N", 0.1731, 0.1704, 0.0127], ["N", 0.3393, 0.4999, 0.014], ["N", 0.5038, 0.8329, 0.0161], ["N", 0.5047, 0.336, 0.0128], ["N", 0.6715, 0.6684, 0.0144], ["N", 0.839, 0.0057, 0.0132], ["N", 0.6715, 0.1722, 0.0144], ["N", 0.8384, 0.5045, 0.0132], ["N", 0.0007, 0.8376, 0.0149], ["N", 0.008, 0.339, 0.0133], ["Ga", 0.1669, 0.6658, 0.0564], ["Ga", 0.3348, 0.0026, 0.0567], ["Ga", 0.1684, 0.1676, 0.0556], ["Ga", 0.3342, 0.4994, 0.0564], ["Ga", 0.5001, 0.833, 0.0577], ["Ga", 0.5006, 0.3332, 0.0556], ["Ga", 0.6671, 0.6659, 0.0567], ["Ga", 0.8347, 0.0013, 0.0565], ["Ga", 0.6676, 0.1684, 0.0565], ["Ga", 0.8337, 0.5002, 0.0557], ["Ga", 0.9988, 0.8335, 0.0571], ["Ga", 0.0018, 0.3347, 0.056], ["N", 0.0, 0.5, 0.0703], ["N", 0.1667, 0.8333, 0.0703], ["N", 0.0, 0.0, 0.0703], ["N", 0.1667, 0.3333, 0.0703], ["N", 0.3333, 0.6667, 0.0703], ["N", 0.3333, 0.1667, 0.0703], ["N", 0.5, 0.5, 0.0703], ["N", 0.6667, 0.8333, 0.0703], ["N", 0.5, 0.0, 0.0703], ["N", 0.6667, 0.3333, 0.0703], ["N", 0.8333, 0.6667, 0.0703], ["N", 0.8333, 0.1667, 0.0703], ["Ga", 0.0, 0.5, 0.1129], ["Ga", 0.1667, 0.8333, 0.1129], ["Ga", 0.0, 0.0, 0.1129], ["Ga", 0.1667, 0.3333, 0.1129], ["Ga", 0.3333, 0.6667, 0.1129], ["Ga", 0.3333, 0.1667, 0.1129], ["Ga", 0.5, 0.5, 0.1129], ["Ga", 0.6667, 0.8333, 0.1129], ["Ga", 0.5, 0.0, 0.1129], ["Ga", 0.6667, 0.3333, 0.1129], ["Ga", 0.8333, 0.6667, 0.1129], ["Ga", 0.8333, 0.1667, 0.1129], ["N", 0.1667, 0.6667, 0.1268], ["N", 0.3333, 1.0, 0.1268], ["N", 0.1667, 0.1667, 0.1268], ["N", 0.3333, 0.5, 0.1268], ["N", 0.5, 0.8333, 0.1268], ["N", 0.5, 0.3333, 0.1268], ["N", 0.6667, 0.6667, 0.1268], ["N", 0.8333, 1.0, 0.1268], ["N", 0.6667, 0.1667, 0.1268], ["N", 0.8333, 0.5, 0.1268], ["N", 0.0, 0.8333, 0.1268], ["N", 1.0, 0.3333, 0.1268], ["Ga", 0.1667, 0.6667, 0.1693], ["Ga", 0.3333, 1.0, 0.1693], ["Ga", 0.1667, 0.1667, 0.1693], ["Ga", 0.3333, 0.5, 0.1693], ["Ga", 0.5, 0.8333, 0.1693], ["Ga", 0.5, 0.3333, 0.1693], ["Ga", 0.6667, 0.6667, 0.1693], ["Ga", 0.8333, 1.0, 0.1693], ["Ga", 0.6667, 0.1667, 0.1693], ["Ga", 0.8333, 0.5, 0.1693], ["Ga", 0.0, 0.8333, 0.1693], ["Ga", 1.0, 0.3333, 0.1693], ["N", 0.0, 0.5, 0.1832], ["N", 0.1667, 0.8333, 0.1832], ["N", 0.0, 0.0, 0.1832], ["N", 0.1667, 0.3333, 0.1832], ["N", 0.3333, 0.6667, 0.1832], ["N", 0.3333, 0.1667, 0.1832], ["N", 0.5, 0.5, 0.1832], ["N", 0.6667, 0.8333, 0.1832], ["N", 0.5, 0.0, 0.1832], ["N", 0.6667, 0.3333, 0.1832], ["N", 0.8333, 0.6667, 0.1832], ["N", 0.8333, 0.1667, 0.1832], ["Ga", 0.0, 0.5, 0.2257], ["Ga", 0.1667, 0.8333, 0.2257], ["Ga", 0.0, 0.0, 0.2257], ["Ga", 0.1667, 0.3333, 0.2257], ["Ga", 0.3333, 0.6667, 0.2257], ["Ga", 0.3333, 0.1667, 0.2257], ["Ga", 0.5, 0.5, 0.2257], ["Ga", 0.6667, 0.8333, 0.2257], ["Ga", 0.5, 0.0, 0.2257], ["Ga", 0.6667, 0.3333, 0.2257], ["Ga", 0.8333, 0.6667, 0.2257], ["Ga", 0.8333, 0.1667, 0.2257], ["N", 0.1667, 0.6667, 0.2396], ["N", 0.3333, 1.0, 0.2396], ["N", 0.1667, 0.1667, 0.2396], ["N", 0.3333, 0.5, 0.2396], ["N", 0.5, 0.8333, 0.2396], ["N", 0.5, 0.3333, 0.2396], ["N", 0.6667, 0.6667, 0.2396], ["N", 0.8333, 1.0, 0.2396], ["N", 0.6667, 0.1667, 0.2396], ["N", 0.8333, 0.5, 0.2396], ["N", 0.0, 0.8333, 0.2396], ["N", 1.0, 0.3333, 0.2396], ["H", 0.3333, 1.0, 0.2618], ["H", 0.1667, 0.1667, 0.2618], ["H", 0.3333, 0.5, 0.2618], ["H", 0.5, 0.8333, 0.2618], ["H", 0.6667, 0.6667, 0.2618], ["H", 0.6667, 0.1667, 0.2618], ["H", 0.8333, 0.5, 0.2618], ["H", 0.0, 0.8333, 0.2618], ["H", 1.0, 0.3333, 0.2618], ["Sc", 0.1882, 0.6937, 0.887], ["N", 0.8317, 0.6895, 0.9573], ["O", 0.721, 0.6706, 0.744], ["Sc", 0.0163, 0.8286, 0.8737], ["Sc", 0.1415, 0.2472, 0.7027], ["N", 0.9374, 0.9787, 0.6531], ["O", 0.4505, 0.185, 0.8448], ["Be", 0.7989, 0.8217, 0.6534], ["N", 0.6524, 0.9696, 0.917], ["Sc", 0.8118, 0.0521, 0.8064], ["O", 0.102, 0.3143, 0.8569], ["Sc", 0.6459, 0.1478, 0.9395], ["Be", 0.6803, 0.6806, 0.9564], ["O", 0.7164, 0.9539, 0.7678], ["O", 0.838, 0.2497, 0.7518], ["N", 0.6445, 0.3195, 0.6512], ["Be", 0.3485, 0.8609, 0.8427], ["O", 0.535, 0.7804, 0.8151], ["O", 0.3376, 0.8954, 0.8079], ["Sc", 0.7924, 0.4989, 0.8164], ["N", 0.3051, 0.36, 0.7313], ["Sc", 0.5123, 0.917, 0.7894], ["Sc", 0.8012, 0.5046, 0.6721], ["Sc", 0.9564, 0.337, 0.8373], ["O", 0.79, 0.1299, 0.6473], ["O", 0.8652, 0.9114, 0.8167], ["Sc", 0.4447, 0.9441, 0.7253], ["N", 0.6359, 0.7602, 0.6506], ["Be", 0.4999, 0.3288, 0.6529], ["Sc", 0.539, 0.5022, 0.7236], ["O", 0.1819, 0.0899, 0.6959], ["O", 0.6348, 0.0997, 0.8106], ["Sc", 0.4721, 0.3729, 0.8603], ["N", 0.5102, 0.9711, 0.9624], ["O", 0.0467, 0.1241, 0.7409], ["O", 0.7906, 0.3659, 0.8545], ["Be", 0.6536, 0.6313, 0.7746], ["Sc", 0.0142, 0.1131, 0.8744], ["Be", 0.5853, 0.8888, 0.9479], ["Sc", 0.3565, 0.1623, 0.7336], ["Be", 0.4727, 0.7654, 0.8493], ["O", 0.535, 0.5368, 0.9579], ["O", 0.6404, 0.3463, 0.7909], ["N", 0.9887, 0.5123, 0.8107], ["Sc", 0.5205, 0.3251, 0.9283], ["Be", 0.1661, 0.9757, 0.7725], ["N", 0.5066, 0.9326, 0.8619], ["Sc", 0.8327, 0.0908, 0.7311], ["Sc", 0.1845, 0.1791, 0.931], ["O", 0.1697, 0.9461, 0.7398], ["Be", 0.0761, 0.0043, 0.7247], ["N", 0.2795, 0.1444, 0.7792], ["N", 0.6283, 0.9619, 0.7093], ["O", 0.3295, 0.8054, 0.6946], ["N", 0.1925, 0.3525, 0.9566], ["Sc", 0.1164, 0.7365, 0.8175], ["Sc", 0.6039, 0.7931, 0.7395], ["Sc", 0.0184, 0.8595, 0.6758], ["Be", 0.9565, 0.5192, 0.7193], ["O", 0.5722, 0.7227, 0.8668], ["N", 0.3762, 0.3779, 0.8999], ["O", 0.3872, 0.4507, 0.8339], ["O", 0.4094, 0.0696, 0.6943], ["Sc", 0.9339, 0.733, 0.7409], ["N", 0.1988, 0.8881, 0.6557], ["Sc", 0.6924, 0.9278, 0.8771], ["N", 0.0094, 0.6961, 0.9058], ["Sc", 0.3253, 0.0353, 0.8821], ["N", 0.9422, 0.1973, 0.6933], ["O", 0.7501, 0.6554, 0.7998], ["Sc", 0.4549, 0.1554, 0.7989], ["Sc", 0.3566, 0.5108, 0.936], ["O", 0.3516, 0.1946, 0.6495], ["Be", 0.7438, 0.4548, 0.8735], ["O", 0.1647, 0.8475, 0.9639], ["O", 0.4745, 0.6471, 0.7086], ["Sc", 0.7237, 0.7247, 0.8421], ["Sc", 0.3183, 0.8236, 0.9492], ["Be", 0.9104, 0.8037, 0.8059], ["O", 0.495, 0.9737, 0.6514], ["O", 0.9854, 0.5238, 0.6505], ["O", 0.9932, 0.4956, 0.9576], ["O", 0.2031, 0.5247, 0.9076], ["O", 0.6554, 0.5521, 0.688], ["O", 0.4946, 0.0927, 0.7575], ["Sc", 0.6574, 0.1572, 0.6728], ["Sc", 0.0216, 0.8402, 0.938], ["O", 0.6731, 0.8241, 0.9612], ["Sc", 0.1882, 0.2631, 0.7702], ["O", 0.9351, 0.8774, 0.7144], ["O", 0.347, 0.1924, 0.9558], ["O", 0.3584, 0.6724, 0.9603], ["O", 0.2113, 0.4739, 0.776], ["Be", 0.9548, 0.3454, 0.7001], ["N", 0.142, 0.0291, 0.896], ["N", 0.0993, 0.4891, 0.7136], ["O", 0.6756, 0.5161, 0.8516], ["O", 0.4208, 0.7852, 0.7536], ["O", 0.0145, 0.0113, 0.958], ["O", 0.55, 0.3294, 0.7287], ["O", 0.8561, 0.8848, 0.8753], ["O", 0.823, 0.3704, 0.7009], ["O", 0.492, 0.4653, 0.6461], ["O", 0.0383, 0.833, 0.7852], ["Be", 0.5046, 0.97, 0.8986], ["O", 0.3404, 0.8624, 0.9078], ["O", 0.8192, 0.1152, 0.8521], ["O", 0.852, 0.7051, 0.6492], ["N", 0.5289, 0.1426, 0.9021], ["O", 0.312, 0.6528, 0.6507], ["O", 0.7, 0.4547, 0.9041], ["O", 0.8974, 0.5213, 0.751], ["O", 0.9772, 0.245, 0.7995], ["Be", 0.2884, 0.0775, 0.6732], ["Sc", 0.2773, 0.4777, 0.8698], ["Sc", 0.6251, 0.1486, 0.8539], ["Be", 0.8903, 0.0935, 0.6652], ["Be", 0.5957, 0.5998, 0.6625], ["Sc", 0.039, 0.3616, 0.9356], ["O", 0.932, 0.722, 0.8351], ["N", 0.9957, 0.1781, 0.9125], ["Be", 0.352, 0.927, 0.671], ["Sc", 0.376, 0.5836, 0.806], ["Sc", 0.0011, 0.4207, 0.7732], ["Sc", 0.6965, 0.3147, 0.7508], ["Sc", 0.8423, 0.5265, 0.9367], ["Sc", 0.1532, 0.6417, 0.677], ["O", 0.844, 0.1838, 0.9596], ["N", 0.2027, 0.8488, 0.857], ["O", 0.9794, 0.6587, 0.7015], ["Sc", 0.4969, 0.7913, 0.6749], ["N", 0.2934, 0.6547, 0.8469], ["Sc", 0.2946, 0.5515, 0.7352], ["O", 0.5011, 0.5943, 0.7693], ["N", 0.6727, 0.3367, 0.9564], ["Sc", 0.8529, 0.0313, 0.9385]]}, "structure_after_r2scan": {"lattice_angstrom": [[9.567, 5.524, 0.0], [-9.567, 5.524, 0.0], [0.0, 0.0, 46.022]], "sites_fractional": [["Ga", 0.9963, 0.5045, 0.6111], ["Ga", 0.1698, 0.8435, 0.6146], ["Ga", 0.9867, 0.9957, 0.6128], ["Ga", 0.163, 0.3319, 0.6026], ["Ga", 0.3251, 0.6637, 0.6112], ["Ga", 0.3312, 0.1657, 0.6096], ["Ga", 0.498, 0.4963, 0.6068], ["Ga", 0.6548, 0.8205, 0.6108], ["Ga", 0.4964, 0.9949, 0.6105], ["Ga", 0.6625, 0.3286, 0.6104], ["Ga", 0.8358, 0.6704, 0.6083], ["Ga", 0.8219, 0.1569, 0.6083], ["N", 0.163, 0.671, 0.5971], ["N", 0.3336, 0.001, 0.5963], ["N", 0.1594, 0.1617, 0.597], ["N", 0.3299, 0.5, 0.5954], ["N", 0.4932, 0.8273, 0.5962], ["N", 0.496, 0.3287, 0.5943], ["N", 0.6654, 0.6623, 0.5942], ["N", 0.8226, 0.9916, 0.5951], ["N", 0.66, 0.1626, 0.5952], ["N", 0.8292, 0.4988, 0.596], ["N", 0.0034, 0.8386, 0.5965], ["N", 0.994, 0.3323, 0.5972], ["Ga", 0.1664, 0.6687, 0.5545], ["Ga", 0.3332, 0.9991, 0.554], ["Ga", 0.1655, 0.1634, 0.5532], ["Ga", 0.3347, 0.5024, 0.5524], ["Ga", 0.4999, 0.8331, 0.5538], ["Ga", 0.5001, 0.3323, 0.5528], ["Ga", 0.6676, 0.6672, 0.5527], ["Ga", 0.8319, 0.9979, 0.5535], ["Ga", 0.6647, 0.1659, 0.5532], ["Ga", 0.8322, 0.4999, 0.5536], ["Ga", 0.0019, 0.8346, 0.5542], ["Ga", 0.9972, 0.3337, 0.553], ["N", 0.0, 0.5, 0.5393], ["N", 0.1667, 0.8333, 0.5393], ["N", 0.0, 0.0, 0.5393], ["N", 0.1667, 0.3333, 0.5393], ["N", 0.3333, 0.6667, 0.5393], ["N", 0.3333, 0.1667, 0.5393], ["N", 0.5, 0.5, 0.5393], ["N", 0.6667, 0.8333, 0.5393], ["N", 0.5, 0.0, 0.5393], ["N", 0.6667, 0.3333, 0.5393], ["N", 0.8333, 0.6667, 0.5393], ["N", 0.8333, 0.1667, 0.5393], ["Ga", 0.0, 0.5, 0.4968], ["Ga", 0.1667, 0.8333, 0.4968], ["Ga", 0.0, 0.0, 0.4968], ["Ga", 0.1667, 0.3333, 0.4968], ["Ga", 0.3333, 0.6667, 0.4968], ["Ga", 0.3333, 0.1667, 0.4968], ["Ga", 0.5, 0.5, 0.4968], ["Ga", 0.6667, 0.8333, 0.4968], ["Ga", 0.5, 0.0, 0.4968], ["Ga", 0.6667, 0.3333, 0.4968], ["Ga", 0.8333, 0.6667, 0.4968], ["Ga", 0.8333, 0.1667, 0.4968], ["N", 0.1667, 0.6667, 0.4829], ["N", 0.3333, 1.0, 0.4829], ["N", 0.1667, 0.1667, 0.4829], ["N", 0.3333, 0.5, 0.4829], ["N", 0.5, 0.8333, 0.4829], ["N", 0.5, 0.3333, 0.4829], ["N", 0.6667, 0.6667, 0.4829], ["N", 0.8333, 1.0, 0.4829], ["N", 0.6667, 0.1667, 0.4829], ["N", 0.8333, 0.5, 0.4829], ["N", 0.0, 0.8333, 0.4829], ["N", 1.0, 0.3333, 0.4829], ["Ga", 0.1667, 0.6667, 0.4404], ["Ga", 0.3333, 1.0, 0.4404], ["Ga", 0.1667, 0.1667, 0.4404], ["Ga", 0.3333, 0.5, 0.4404], ["Ga", 0.5, 0.8333, 0.4404], ["Ga", 0.5, 0.3333, 0.4404], ["Ga", 0.6667, 0.6667, 0.4404], ["Ga", 0.8333, 1.0, 0.4404], ["Ga", 0.6667, 0.1667, 0.4404], ["Ga", 0.8333, 0.5, 0.4404], ["Ga", 0.0, 0.8333, 0.4404], ["Ga", 1.0, 0.3333, 0.4404], ["N", 0.0, 0.5, 0.4264], ["N", 0.1667, 0.8333, 0.4264], ["N", 0.0, 0.0, 0.4264], ["N", 0.1667, 0.3333, 0.4264], ["N", 0.3333, 0.6667, 0.4264], ["N", 0.3333, 0.1667, 0.4264], ["N", 0.5, 0.5, 0.4264], ["N", 0.6667, 0.8333, 0.4264], ["N", 0.5, 0.0, 0.4264], ["N", 0.6667, 0.3333, 0.4264], ["N", 0.8333, 0.6667, 0.4264], ["N", 0.8333, 0.1667, 0.4264], ["Ga", 0.0, 0.5, 0.3839], ["Ga", 0.1667, 0.8333, 0.3839], ["Ga", 0.0, 0.0, 0.3839], ["Ga", 0.1667, 0.3333, 0.3839], ["Ga", 0.3333, 0.6667, 0.3839], ["Ga", 0.3333, 0.1667, 0.3839], ["Ga", 0.5, 0.5, 0.3839], ["Ga", 0.6667, 0.8333, 0.3839], ["Ga", 0.5, 0.0, 0.3839], ["Ga", 0.6667, 0.3333, 0.3839], ["Ga", 0.8333, 0.6667, 0.3839], ["Ga", 0.8333, 0.1667, 0.3839], ["N", 0.1667, 0.6667, 0.37], ["N", 0.3333, 1.0, 0.37], ["N", 0.1667, 0.1667, 0.37], ["N", 0.3333, 0.5, 0.37], ["N", 0.5, 0.8333, 0.37], ["N", 0.5, 0.3333, 0.37], ["N", 0.6667, 0.6667, 0.37], ["N", 0.8333, 1.0, 0.37], ["N", 0.6667, 0.1667, 0.37], ["N", 0.8333, 0.5, 0.37], ["N", 0.0, 0.8333, 0.37], ["N", 1.0, 0.3333, 0.37], ["H", 0.3333, 1.0, 0.3479], ["H", 0.1667, 0.1667, 0.3479], ["H", 0.3333, 0.5, 0.3479], ["H", 0.5, 0.8333, 0.3479], ["H", 0.6667, 0.6667, 0.3479], ["H", 0.6667, 0.1667, 0.3479], ["H", 0.8333, 0.5, 0.3479], ["H", 0.0, 0.8333, 0.3479], ["H", 1.0, 0.3333, 0.3479], ["Ga", 0.0015, 0.5011, 0.9981], ["Ga", 0.1679, 0.8376, 0.004], ["Ga", 0.0059, 0.0032, 0.9995], ["Ga", 0.1728, 0.3352, 0.9978], ["Ga", 0.3407, 0.665, 0.0012], ["Ga", 0.3389, 0.1706, 0.9967], ["Ga", 0.5055, 0.5014, 0.9998], ["Ga", 0.6694, 0.8344, 0.003], ["Ga", 0.5049, 0.9997, 0.002], ["Ga", 0.6697, 0.3353, 0.9969], ["Ga", 0.8382, 0.6696, 0.9988], ["Ga", 0.8374, 0.1733, 0.0007], ["N", 0.1709, 0.6672, 0.0132], ["N", 0.3383, 0.006, 0.0141], ["N", 0.1717, 0.1684, 0.0128], ["N", 0.3382, 0.4987, 0.0139], ["N", 0.503, 0.8311, 0.0161], ["N", 0.5032, 0.3348, 0.0128], ["N", 0.6708, 0.6675, 0.0144], ["N", 0.8385, 0.0043, 0.0132], ["N", 0.6709, 0.1706, 0.0143], ["N", 0.8369, 0.5024, 0.0131], ["N", 0.0001, 0.8363, 0.0148], ["N", 0.0068, 0.3376, 0.0132], ["Ga", 0.1667, 0.6655, 0.0562], ["Ga", 0.3347, 0.0026, 0.0564], ["Ga", 0.1682, 0.1674, 0.0555], ["Ga", 0.334, 0.4992, 0.0562], ["Ga", 0.5, 0.8329, 0.0575], ["Ga", 0.5005, 0.3331, 0.0554], ["Ga", 0.6671, 0.6658, 0.0566], ["Ga", 0.8347, 0.0013, 0.0563], ["Ga", 0.6676, 0.1683, 0.0563], ["Ga", 0.8334, 0.4999, 0.0555], ["Ga", 0.9986, 0.8334, 0.0568], ["Ga", 0.0017, 0.3346, 0.0558], ["N", 0.0, 0.5, 0.0703], ["N", 0.1667, 0.8333, 0.0703], ["N", 0.0, 0.0, 0.0703], ["N", 0.1667, 0.3333, 0.0703], ["N", 0.3333, 0.6667, 0.0703], ["N", 0.3333, 0.1667, 0.0703], ["N", 0.5, 0.5, 0.0703], ["N", 0.6667, 0.8333, 0.0703], ["N", 0.5, 0.0, 0.0703], ["N", 0.6667, 0.3333, 0.0703], ["N", 0.8333, 0.6667, 0.0703], ["N", 0.8333, 0.1667, 0.0703], ["Ga", 0.0, 0.5, 0.1129], ["Ga", 0.1667, 0.8333, 0.1129], ["Ga", 0.0, 0.0, 0.1129], ["Ga", 0.1667, 0.3333, 0.1129], ["Ga", 0.3333, 0.6667, 0.1129], ["Ga", 0.3333, 0.1667, 0.1129], ["Ga", 0.5, 0.5, 0.1129], ["Ga", 0.6667, 0.8333, 0.1129], ["Ga", 0.5, 0.0, 0.1129], ["Ga", 0.6667, 0.3333, 0.1129], ["Ga", 0.8333, 0.6667, 0.1129], ["Ga", 0.8333, 0.1667, 0.1129], ["N", 0.1667, 0.6667, 0.1268], ["N", 0.3333, 1.0, 0.1268], ["N", 0.1667, 0.1667, 0.1268], ["N", 0.3333, 0.5, 0.1268], ["N", 0.5, 0.8333, 0.1268], ["N", 0.5, 0.3333, 0.1268], ["N", 0.6667, 0.6667, 0.1268], ["N", 0.8333, 1.0, 0.1268], ["N", 0.6667, 0.1667, 0.1268], ["N", 0.8333, 0.5, 0.1268], ["N", 0.0, 0.8333, 0.1268], ["N", 1.0, 0.3333, 0.1268], ["Ga", 0.1667, 0.6667, 0.1693], ["Ga", 0.3333, 1.0, 0.1693], ["Ga", 0.1667, 0.1667, 0.1693], ["Ga", 0.3333, 0.5, 0.1693], ["Ga", 0.5, 0.8333, 0.1693], ["Ga", 0.5, 0.3333, 0.1693], ["Ga", 0.6667, 0.6667, 0.1693], ["Ga", 0.8333, 1.0, 0.1693], ["Ga", 0.6667, 0.1667, 0.1693], ["Ga", 0.8333, 0.5, 0.1693], ["Ga", 0.0, 0.8333, 0.1693], ["Ga", 1.0, 0.3333, 0.1693], ["N", 0.0, 0.5, 0.1832], ["N", 0.1667, 0.8333, 0.1832], ["N", 0.0, 0.0, 0.1832], ["N", 0.1667, 0.3333, 0.1832], ["N", 0.3333, 0.6667, 0.1832], ["N", 0.3333, 0.1667, 0.1832], ["N", 0.5, 0.5, 0.1832], ["N", 0.6667, 0.8333, 0.1832], ["N", 0.5, 0.0, 0.1832], ["N", 0.6667, 0.3333, 0.1832], ["N", 0.8333, 0.6667, 0.1832], ["N", 0.8333, 0.1667, 0.1832], ["Ga", 0.0, 0.5, 0.2257], ["Ga", 0.1667, 0.8333, 0.2257], ["Ga", 0.0, 0.0, 0.2257], ["Ga", 0.1667, 0.3333, 0.2257], ["Ga", 0.3333, 0.6667, 0.2257], ["Ga", 0.3333, 0.1667, 0.2257], ["Ga", 0.5, 0.5, 0.2257], ["Ga", 0.6667, 0.8333, 0.2257], ["Ga", 0.5, 0.0, 0.2257], ["Ga", 0.6667, 0.3333, 0.2257], ["Ga", 0.8333, 0.6667, 0.2257], ["Ga", 0.8333, 0.1667, 0.2257], ["N", 0.1667, 0.6667, 0.2396], ["N", 0.3333, 1.0, 0.2396], ["N", 0.1667, 0.1667, 0.2396], ["N", 0.3333, 0.5, 0.2396], ["N", 0.5, 0.8333, 0.2396], ["N", 0.5, 0.3333, 0.2396], ["N", 0.6667, 0.6667, 0.2396], ["N", 0.8333, 1.0, 0.2396], ["N", 0.6667, 0.1667, 0.2396], ["N", 0.8333, 0.5, 0.2396], ["N", 0.0, 0.8333, 0.2396], ["N", 1.0, 0.3333, 0.2396], ["H", 0.3333, 1.0, 0.2618], ["H", 0.1667, 0.1667, 0.2618], ["H", 0.3333, 0.5, 0.2618], ["H", 0.5, 0.8333, 0.2618], ["H", 0.6667, 0.6667, 0.2618], ["H", 0.6667, 0.1667, 0.2618], ["H", 0.8333, 0.5, 0.2618], ["H", 0.0, 0.8333, 0.2618], ["H", 1.0, 0.3333, 0.2618], ["Sc", 0.1813, 0.6859, 0.8873], ["N", 0.8288, 0.6844, 0.9573], ["O", 0.7186, 0.6711, 0.7437], ["Sc", 0.0104, 0.8232, 0.8734], ["Sc", 0.138, 0.2452, 0.7035], ["N", 0.9376, 0.9791, 0.6531], ["O", 0.4492, 0.1833, 0.8446], ["Be", 0.8003, 0.8225, 0.6534], ["N", 0.6485, 0.9645, 0.917], ["Sc", 0.8087, 0.0511, 0.8062], ["O", 0.0968, 0.3118, 0.8569], ["Sc", 0.6452, 0.1428, 0.9389], ["Be", 0.6778, 0.678, 0.9564], ["O", 0.7129, 0.9532, 0.7677], ["O", 0.8363, 0.2481, 0.7515], ["N", 0.6441, 0.3186, 0.6515], ["Be", 0.3388, 0.8403, 0.843], ["O", 0.5367, 0.7767, 0.8158], ["O", 0.3267, 0.8733, 0.808], ["Sc", 0.7889, 0.4984, 0.816], ["N", 0.304, 0.3591, 0.7315], ["Sc", 0.5063, 0.9101, 0.7902], ["Sc", 0.8013, 0.5051, 0.6723], ["Sc", 0.9524, 0.3354, 0.8369], ["O", 0.7889, 0.1295, 0.6475], ["O", 0.8626, 0.9107, 0.8166], ["Sc", 0.4417, 0.9436, 0.7256], ["N", 0.6375, 0.7617, 0.651], ["Be", 0.5004, 0.3298, 0.653], ["Sc", 0.5366, 0.5019, 0.7234], ["O", 0.182, 0.09, 0.696], ["O", 0.6252, 0.0962, 0.8102], ["Sc", 0.472, 0.3714, 0.8608], ["N", 0.5101, 0.9683, 0.9624], ["O", 0.0459, 0.1227, 0.741], ["O", 0.7869, 0.3632, 0.8543], ["Be", 0.6505, 0.6304, 0.7741], ["Sc", 0.0106, 0.1095, 0.8736], ["Be", 0.5835, 0.8849, 0.9478], ["Sc", 0.3561, 0.1638, 0.7334], ["Be", 0.4726, 0.7608, 0.85], ["O", 0.5324, 0.537, 0.9586], ["O", 0.6409, 0.3487, 0.79], ["N", 0.9847, 0.5107, 0.8102], ["Sc", 0.5137, 0.3113, 0.9274], ["Be", 0.165, 0.9751, 0.7722], ["N", 0.5026, 0.9278, 0.8619], ["Sc", 0.8305, 0.0887, 0.7314], ["Sc", 0.1828, 0.1758, 0.9302], ["O", 0.173, 0.9485, 0.7396], ["Be", 0.0776, 0.0039, 0.7247], ["N", 0.2791, 0.1446, 0.7794], ["N", 0.6253, 0.9608, 0.7092], ["O", 0.3281, 0.8054, 0.6947], ["N", 0.1891, 0.3484, 0.9567], ["Sc", 0.1103, 0.734, 0.8168], ["Sc", 0.602, 0.792, 0.7397], ["Sc", 0.0189, 0.8606, 0.6761], ["Be", 0.9554, 0.5194, 0.7194], ["O", 0.572, 0.7197, 0.8675], ["N", 0.3712, 0.3722, 0.9003], ["O", 0.3854, 0.448, 0.8346], ["O", 0.4102, 0.0695, 0.6937], ["Sc", 0.93, 0.7311, 0.7412], ["N", 0.1994, 0.8893, 0.6559], ["Sc", 0.6889, 0.9258, 0.8768], ["N", 0.0023, 0.6888, 0.9059], ["Sc", 0.321, 0.0265, 0.8804], ["N", 0.9391, 0.1961, 0.6936], ["O", 0.747, 0.6547, 0.7992], ["Sc", 0.4607, 0.1625, 0.7983], ["Sc", 0.3543, 0.5067, 0.9361], ["O", 0.3521, 0.1965, 0.6496], ["Be", 0.7419, 0.4536, 0.8729], ["O", 0.1625, 0.8427, 0.9638], ["O", 0.4734, 0.6467, 0.7084], ["Sc", 0.7198, 0.7236, 0.8415], ["Sc", 0.3174, 0.8215, 0.949], ["Be", 0.9066, 0.8027, 0.8054], ["O", 0.4941, 0.9719, 0.6514], ["O", 0.9858, 0.5259, 0.6505], ["O", 0.9865, 0.4896, 0.9576], ["O", 0.1997, 0.5197, 0.908], ["O", 0.6575, 0.5545, 0.6881], ["O", 0.4929, 0.0954, 0.757], ["Sc", 0.6554, 0.155, 0.6732], ["Sc", 0.0199, 0.8355, 0.9378], ["O", 0.6732, 0.8224, 0.9613], ["Sc", 0.1856, 0.2614, 0.7706], ["O", 0.9362, 0.8776, 0.7147], ["O", 0.3419, 0.1881, 0.9561], ["O", 0.3562, 0.6698, 0.9603], ["O", 0.2106, 0.4727, 0.7763], ["Be", 0.9523, 0.3438, 0.7012], ["N", 0.1392, 0.0233, 0.8957], ["N", 0.0964, 0.4878, 0.7145], ["O", 0.6751, 0.5172, 0.8514], ["O", 0.4193, 0.784, 0.7534], ["O", 0.0115, 0.0061, 0.9578], ["O", 0.5491, 0.3301, 0.728], ["O", 0.8543, 0.8856, 0.8748], ["O", 0.8224, 0.3721, 0.7014], ["O", 0.4961, 0.468, 0.6461], ["O", 0.0336, 0.8322, 0.7843], ["Be", 0.4993, 0.9639, 0.8984], ["O", 0.335, 0.8556, 0.9076], ["O", 0.8127, 0.1129, 0.8516], ["O", 0.8524, 0.7056, 0.6494], ["N", 0.5217, 0.1353, 0.9026], ["O", 0.3095, 0.6507, 0.651], ["O", 0.6915, 0.4446, 0.9033], ["O", 0.8952, 0.5224, 0.7507], ["O", 0.9747, 0.2435, 0.7992], ["Be", 0.2894, 0.0791, 0.6732], ["Sc", 0.2732, 0.472, 0.8701], ["Sc", 0.6203, 0.1443, 0.8536], ["Be", 0.8892, 0.093, 0.6652], ["Be", 0.5978, 0.6018, 0.6627], ["Sc", 0.0361, 0.3575, 0.9353], ["O", 0.9284, 0.7224, 0.8345], ["N", 0.9926, 0.1738, 0.9122], ["Be", 0.3526, 0.9274, 0.6711], ["Sc", 0.3733, 0.5806, 0.8068], ["Sc", 0.0003, 0.4191, 0.7727], ["Sc", 0.6974, 0.3171, 0.7497], ["Sc", 0.8357, 0.5205, 0.936], ["Sc", 0.1517, 0.642, 0.6775], ["O", 0.8432, 0.1792, 0.9595], ["N", 0.1952, 0.8382, 0.8569], ["O", 0.9804, 0.6592, 0.7015], ["Sc", 0.4963, 0.7905, 0.6753], ["N", 0.2943, 0.651, 0.8478], ["Sc", 0.2941, 0.5513, 0.7357], ["O", 0.498, 0.5928, 0.7691], ["N", 0.6674, 0.3302, 0.9562], ["Sc", 0.8503, 0.0261, 0.9381]]}, "definitions": "The barrier for holes is the channel's valence edge less the insulator's, and that for electrons is the insulator's conduction edge less the channel's. By our own rule, the glass's valence edge passes over one filled level for every 20 anions, which in oxides usually puts it 0.2 to 0.7 eV under the highest, and with nitrogen can put it further. Its conduction edge passes over up to as many empty levels that are spread over fewer than ten atoms.", "run_times": ["r²SCAN and HSE06 on the channel's crystal (4 atoms): 11 s on 16 vCPUs (Intel Xeon).", "melt, quench and vibrations of the glass with PET-MAD, 6 runs (124 atoms): 1,016 to 3,190 s each on 4 vCPUs (AMD EPYC, Intel Xeon).", "r²SCAN relaxation of the glass in the DFT code, 6 runs (124 atoms): 239 to 608 s each on 16 vCPUs (Intel Xeon).", "levels of the glass in the DFT code, once with HSE06 and twice with dielectric-dependent PBE0, 6 runs (124 atoms): 340 to 691 s each on 16 vCPUs (Intel Xeon).", "melt and quench of the insulator on the channel with PET-MAD, 10 runs (304 atoms): 1,452 to 1,900 s each on 16 vCPUs (AMD EPYC).", "r²SCAN relaxation of the stack in the DFT code, 10 runs (394 atoms): 352 to 1,134 s each on 16 vCPUs (Intel Xeon)."]}